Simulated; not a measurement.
{"formula": "ZrGaSn", "space_group": "Cmcm", "property": "orbital make-up of the electronic states", "method": {"name": "r²SCAN, with Löwdin's projections of the states", "program": "our DFT code", "known_error": "In our tests on 61 crystals, our DFT code and VASP agreed within 0.05 eV on a centre and 1 point on a share nine times in ten, but another choice of orbitals often changes a share by 10 to 60% of itself, and typically moves a centre by 0.1 eV, or by 0.3 for an early metal's d and 0.7 for a metal's p."}, "notes": ["Our DFT code projects the states on free atoms' orbitals, made orthogonal by Löwdin's method, and our own script averages over energy, so counts and shares are approximate.", "A shell's centre is the mean energy of the middle 80% of its filled states, over all its element's atoms, and its marks are the means around their 10% and 90% points. Its count includes its share of the bonds, so a formally empty shell has one too.", "Energies are from the Fermi level, and states are counted down to −17 eV. A shell may have gaps between its marks, so its centre is a mean and needn't be a level. Weight in a distant band can pull a mark far out, and the centre too.", "Densities of states are of both spins, and are converged to about 5%, except beside narrow peaks and in dips. Those at the Fermi level are averaged over about 0.1 eV, so beside a steep edge they take in its tail.", "The rest of the states lies in shells that aren't named, such as most elements' outer s, or in no orbital, as between the atoms. Most metals' empty p shells aren't projected on, so their neighbours' counts and shares take in part of that weight.", "These states are calculated without spin–orbit coupling, which would split Sn 5p."], "values": {"filled_shells": {"Zr 4d": {"electrons_per_atom": 3.1, "centre_eV": -1.82, "lower_mark_eV": -5.7, "upper_mark_eV": -0.4}, "Ga 4s": {"electrons_per_atom": 1.1, "centre_eV": -6.36, "lower_mark_eV": -8.7, "upper_mark_eV": -2.5}, "Ga 4p": {"electrons_per_atom": 2.2, "centre_eV": -2.67, "lower_mark_eV": -7.2, "upper_mark_eV": -0.7}, "Sn 5s": {"electrons_per_atom": 1.3, "centre_eV": -7.61, "lower_mark_eV": -10.7, "upper_mark_eV": -3.0}, "Sn 5p": {"electrons_per_atom": 2.6, "centre_eV": -3.4, "lower_mark_eV": -8.3, "upper_mark_eV": -0.9}}, "states_at_the_fermi_level_per_eV_per_atom": 0.47, "mean_states_per_eV_per_atom_in_ranges_from_the_fermi_level": {"−1.5 to 0 eV": 0.67, "−0.3 to 0 eV": 0.49, "0 to 0.3 eV": 0.4, "0 to 1.5 eV": 0.32}, "shares_at_the_fermi_level_percent": {"Zr 4d": 60, "Sn 5p": 17, "Ga 4p": 15, "Ga 4s": 3, "Sn 5s": 2, "the rest": 3}, "states_at_the_fermi_level_per_eV_per_atom_of_its_element": {"Zr 4d": 0.84, "Ga 4s": 0.047, "Ga 4p": 0.21, "Sn 5s": 0.029, "Sn 5p": 0.23}}, "structure": {"cell": {"a": 4.113, "b": 14.953, "c": 4.026}, "sites": [["Zr", "4c", 0, 0.0932, 0.25], ["Ga", "4c", 0, 0.4464, 0.25], ["Sn", "4c", 0, 0.7521, 0.25]], "relaxed_in": "r²SCAN", "starting_structure": "a calculated one from the Alexandria database"}, "ground_state": {"method": "r²SCAN", "program": "our DFT code", "energy_above_hull_meV_per_atom": 57, "magnetic_order": "none"}, "notes_on_the_results": {"notes": ["Within 1.5 eV of the Fermi level the density of states, per eV and atom and averaged over about 0.1 eV, is highest (1.09) at −1.45 eV. It stays above half of that from −2.28 to −0.68 eV, which reaches beyond those 1.5 eV. Within 1.5 eV of the Fermi level it is lowest (0.21) at +0.70 eV."]}, "run_times": {"this_property": ["Our DFT code, r²SCAN single point with density of states (6 atoms, 9×9×9 k-mesh, 4,624-point k-mesh for the density of states): 26 s on 16 vCPUs (AMD EPYC)."]}}